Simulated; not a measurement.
{"formula": "TaPd6Au", "space_group": "P4/mmm", "property": "electric field gradients and quadrupole couplings", "method": {"name": "r²SCAN", "program": "our DFT code", "known_error": "These runs use's own PAW data, which differ from the ground state's."}, "notes": ["The gradients are for atoms at rest. Vzz is the tensor's principal value of largest size. A coupling is the size of eQVzz/h, for the isotope's tabulated quadrupole moment Q (Stone, IAEA, INDC(NDS)-0833, 2021). A site's number counts its element's sites in the structure's order.", "Spin–orbit coupling is left out, which can move the gradients at and beside Ta and Au. In our tests it moved some heavy elements' by next to nothing, and Bi's in Bi₂Se₃ by over half."], "caution": "Some of these results are doubtful; see the notes after them.", "values": {"sites": {"Ta": {"Vzz_1e21_V_per_m2": -4.03, "asymmetry": 0.0, "isotope": "181Ta", "quadrupole_coupling_size_MHz": 309, "highest_NQR_line_MHz": 66.2}, "Pd1": {"Vzz_1e21_V_per_m2": -10.6, "asymmetry": 0.0, "isotope": "105Pd", "quadrupole_coupling_size_MHz": 168, "highest_NQR_line_MHz": 50.5}, "Pd2": {"Vzz_1e21_V_per_m2": 0.56, "asymmetry": 0.0, "isotope": "105Pd", "quadrupole_coupling_size_MHz": 8.9, "highest_NQR_line_MHz": 2.67}, "Pd3": {"Vzz_1e21_V_per_m2": -5.64, "asymmetry": 0.27, "isotope": "105Pd", "quadrupole_coupling_size_MHz": 90.1, "highest_NQR_line_MHz": 26.7}, "Au": {"Vzz_1e21_V_per_m2": 4.19, "asymmetry": 0.0, "Vzz_axis": "along c", "isotope": "197Au", "quadrupole_coupling_size_MHz": 55.4, "highest_NQR_line_MHz": 27.7}}}, "structure": {"cell": {"a": 3.94, "c": 7.938}, "sites": [["Ta", "1a", 0, 0, 0], ["Pd", "1c", 0.5, 0.5, 0], ["Pd", "1d", 0.5, 0.5, 0.5], ["Pd", "4i", 0, 0.5, 0.2381], ["Au", "1b", 0, 0, 0.5]], "relaxed_in": "r²SCAN", "starting_structure": "a calculated one from the Alexandria database"}, "ground_state": {"method": "r²SCAN", "program": "our DFT code", "energy_above_hull_meV_per_atom": 0, "magnetic_order": "none"}, "notes_on_the_results": {"notes": ["By Löwdin's projections in our DFT code, Au's d orbitals hold 9.72 electrons, and dxy + dx²−y² − (dxz + dyz)/2 − dz² is −0.01, with z along the axis of Vzz. These counts move charge from anions to cations, so they compare only between sites with like neighbours, and to about 0.03 electron. A positive imbalance makes Vzz more positive, but uneven p orbitals, which aren't counted, often outweigh it.", "The gradient at Pd1, Pd2 and Pd3 is what is left of large parts that cancel. In our repeats of gradients over 0.3 × 10²¹ V/m² that passed our other checks, our DFT code's and VASP's sizes differed by over a quarter at 3 of 36 sites of Pd.", "The gradient at Au is less sure than the known error says. Those of linear gold(I) were 11 to 38% too small, and those of square-planar gold(III) up to 1.9 mm/s off, most of all where the measured one is near zero.", "At Ta, Pd1, Pd2 and Pd3, a coarser mesh of k-points may change the gradient by up to a quarter, or by 0.04 × 10²¹ V/m² where it is small."]}, "run_times": {"this_property": ["Our DFT code, r²SCAN single point with electric field gradients (8 atoms, 3,150 k-points): 2.1 min on 4 vCPUs (Intel Xeon).", "Our DFT code, r²SCAN single point with electric field gradients on a coarser k-mesh as a check (8 atoms, 1,536 k-points): 94 s on 4 vCPUs (Intel Xeon).", "Our DFT code, r²SCAN single point (8 atoms, 810 k-points): 26 s on 4 vCPUs (AMD EPYC).", "Together these used 17 vCPU-minutes."]}}